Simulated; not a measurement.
{"formula": "In7GaP8", "space_group": "F-43m", "property": "point defect", "of": {"defect": "O on P's site", "site": ["P", "16e", 0.875, 0.875, 0.875]}, "method": {"name": "HSE06 supercell at one k-point, with the atoms held where r²SCAN+rVV10 left them after a search in PBEsol, and corrected for its size", "program": "VASP 6.6.1, with our DFT code for the band gap and the permittivities, and pydefect 0.10.1 for the correction", "known_error": "Twenty donors' levels were 0.13 eV from measured ones on average, but the eight deeper than 0.1 eV were 0.3 off and the worst 1.2."}, "notes": ["Only the nearest neighbours are listed, so longer bonds may be left out."], "caution": "The crystal's structure or ground state is in some doubt; see the notes after the results.", "values": {"host_band_gap_eV": 1.41, "stable_charges": [1, 0], "transition_levels": [{"charges": "+1/0", "above_valence_band_eV": 1.22, "below_conduction_band_eV": 0.19}]}, "structure": {"cell": {"a": 11.661}, "sites": [["In", "4a", 0, 0, 0], ["In", "24g", 0.0004, 0.25, 0.25], ["Ga", "4b", 0.5, 0.5, 0.5], ["P", "16e", 0.3804, 0.3804, 0.3804], ["P", "16e", 0.875, 0.875, 0.875]], "relaxed_in": "r²SCAN+rVV10", "starting_structure": "an ordered model of a disordered alloy, made by putting other elements into a structure from the Materials Project or the Crystallography Open Database and relaxing it with the learned potential PET-OMat"}, "ground_state": {"method": "r²SCAN+rVV10", "program": "our DFT code", "energy_above_hull_meV_per_atom": 14, "magnetic_order": "none"}, "notes_on_the_results": {"notes": ["Charges from +1 to −1 were calculated, in a supercell of 64 atoms whose images lie 11.7 Å apart. There, at one mean-value k-point, away from Γ, VASP relaxed eight defect structures with PBEsol, and then, with r²SCAN+rVV10, the best at each charge that the defect held. A relaxation stops, often at its first step in the second functional, once it is predicted to gain under 4 meV more in the first or 8 meV in the second, and that gain is counted. One that runs out of steps may have up to 50 meV left. The size correction (after Kumagai and Oba) uses a static permittivity of 12.5. Of two sites it is on the one that is lowest at a charge of +1, by 0.67 eV in PBEsol. Its other charges were started only there, and on another site its levels may differ.", "VASP then ran HSE06 on three of the defect's structures and on the perfect cell, with the atoms held. Those are the states that were stable in r²SCAN or might become so, and the hybrid hasn't tested any other charge. The valence-band top is the perfect cell's highest level, moved by r²SCAN's step from its k-point to the true top, and the gap of 1.4 eV is HSE06's by our DFT code.", "As the Fermi level rises through the gap, the defect's charge goes from +1 to 0. (+1/0) lies 1.22 eV above the valence-band top and 0.19 eV below the conduction-band bottom. No negative state was found to be stable in the gap (though the crossing (0/−1) lies only 0.14 eV inside the conduction band).", "Counting from the valence-band top, the study from r²SCAN+rVV10's energies, in the same gap, has (+1/0) at 1.13 eV.", "At a charge of +1, it has 4 In at 2.31 Å, where P had 4 In at 2.53 Å. At a charge of 0, with one unpaired electron and 43% of the atoms' spin on four In, it has 4 In at 2.27 Å, where P had 4 In at 2.53 Å.", "The remaining notes are on the crystal's structure and ground state.", "At its size, the gap in r²SCAN+rVV10 is typically 20 to 40% too narrow, by our tests, and can be under half the real one."]}, "run_times": {"this_property": ["Our DFT code, r²SCAN single point, 2 runs (16 atoms): 5 s (3×3×3 k-mesh) and 8 s (5×5×5 k-mesh) on 4 vCPUs (AMD EPYC).", "Our DFT code, r²SCAN single point with band energies, 3 runs (16 atoms): from 6 s (3×3×3 k-mesh, bands at 2 k-points) to 12 s (3×3×3 k-mesh, bands at 22 k-points) on 4 vCPUs (AMD EPYC), summing to 28 s.", "Our DFT code, HSE06 single point (16 atoms, 4×4×4 k-mesh): 46 s on 16 vCPUs (AMD EPYC).", "Our DFT code, r²SCAN DFPT Γ-point phonons, permittivity and Born charges with their ground state (16 atoms, 4×4×4 k-mesh, 6×6×6 k-mesh for the density and further k-points of its own for the field's response): 83 s on 16 vCPUs (AMD EPYC).", "pydefect, finite-size charge corrections, 10 runs: 2 to 3 s each on 4 vCPUs (AMD EPYC), summing to 23 s.", "Its runs, timed or not, include those on the perfect crystal, and the semilocal search for the defect's structures."]}}